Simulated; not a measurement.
{"formula": "Cu10Zn4FeGe5S20", "space_group": "C2", "property": "electric field gradients and quadrupole couplings", "method": {"name": "r²SCAN", "program": "dft", "known_error": "In our tests on 74 crystals, none a known magnet or with a U, 83 quadrupole couplings lay typically 10% from the measured ones, but small ones can be far off, and in four salts with nearly degenerate d orbitals Fe's Mössbauer splittings were mostly 1.6 to 3 times too large."}, "notes": ["The gradients are for atoms at rest. Vzz is the tensor's principal value of largest size. A coupling is the size of eQVzz/h, for the isotope's tabulated quadrupole moment Q (Stone, IAEA, INDC(NDS)-0833, 2021). A site's number counts its element's sites in the structure's order.", "The gradients are those of the magnetic state, whose order, uneven filling of the orbitals or slight distortion can give a site a gradient or an asymmetry that the structure's symmetry forbids. Where it makes a site's atoms differ, the largest is given. An NQR line leaves out the hyperfine field of that order, which would split it.", "The remaining notes are on the crystal's structure and ground state.", "r²SCAN can choose the wrong magnetic order, or give one to a crystal that really has none."], "caution": "The crystal's structure or ground state is in some doubt; see the notes after the results.", "structure": {"cell": {"a": 11.836, "b": 5.285, "c": 23.651, "beta": 90.05}, "sites": [["Cu", "4c", 0.0011, -0.0006, 0.2501], ["Cu", "4c", 0.0981, 0.5, 0.8506], ["Cu", "4c", 0.1008, 0.4996, 0.35], ["Cu", "4c", 0.1986, 0.9981, 0.9506], ["Cu", "4c", 0.2003, 0.9997, 0.4499], ["Zn", "4c", 0.0996, 0.9994, 0.6], ["Zn", "4c", 0.2015, 0.4994, 0.2], ["Fe", "2a", 0, 0.4997, 0], ["Ge", "2b", 0, 0.4994, 0.5], ["Ge", "4c", 0.1013, 0.9996, 0.1001], ["Ge", "4c", 0.1989, 0.4992, 0.7001], ["S", "4c", 0.0483, 0.2421, 0.1741], ["S", "4c", 0.0491, 0.2569, 0.6769], ["S", "4c", 0.0483, 0.7553, 0.9239], ["S", "4c", 0.0535, 0.7414, 0.4262], ["S", "4c", 0.1453, 0.741, 0.7741], ["S", "4c", 0.1511, 0.7571, 0.2769], ["S", "4c", 0.1517, 0.2457, 0.0261], ["S", "4c", 0.15, 0.2571, 0.523], ["S", "4c", 0.2475, 0.2413, 0.3737], ["S", "4c", 0.2484, 0.2561, 0.877]], "relaxed_in": "r²SCAN", "starting_structure": "a calculated one from the Alexandria database"}, "values": {"sites": {"Cu1": {"Vzz_1e21_V_per_m2": -1.57, "asymmetry": 0.05, "Vzz_axis": "at 54° to its shortest bond (to S)", "isotope": "63Cu", "quadrupole_coupling_size_MHz": 8.36, "highest_NQR_line_MHz": 4.18}, "Cu2": {"Vzz_1e21_V_per_m2": -1.59, "asymmetry": 0.29, "Vzz_axis": "at 47° to its shortest bond (to S)", "isotope": "63Cu", "quadrupole_coupling_size_MHz": 8.45, "highest_NQR_line_MHz": 4.28}, "Cu3": {"Vzz_1e21_V_per_m2": -1.62, "asymmetry": 0.02, "Vzz_axis": "at 55° to its shortest bond (to S)", "isotope": "63Cu", "quadrupole_coupling_size_MHz": 8.61, "highest_NQR_line_MHz": 4.31}, "Cu4": {"Vzz_1e21_V_per_m2": -1.49, "asymmetry": 0.3, "isotope": "63Cu", "quadrupole_coupling_size_MHz": 7.93, "highest_NQR_line_MHz": 4.03}, "Cu5": {"Vzz_1e21_V_per_m2": -1.61, "asymmetry": 0.01, "Vzz_axis": "at 55° to its shortest bond (to S)", "isotope": "63Cu", "quadrupole_coupling_size_MHz": 8.57, "highest_NQR_line_MHz": 4.28}, "Zn1": {"Vzz_1e21_V_per_m2": 2.25, "asymmetry": 0.01, "isotope": "67Zn", "quadrupole_coupling_size_MHz": 6.64, "highest_NQR_line_MHz": 1.99}, "Zn2": {"Vzz_1e21_V_per_m2": 2.15, "asymmetry": 0.01, "isotope": "67Zn", "quadrupole_coupling_size_MHz": 6.35, "highest_NQR_line_MHz": 1.91}, "Fe": {"Vzz_1e21_V_per_m2": -11.0, "asymmetry": 0.01}, "Ge1": {"Vzz_1e21_V_per_m2": 0.58, "asymmetry": 0.03, "isotope": "73Ge", "quadrupole_coupling_size_MHz": 2.75, "highest_NQR_line_MHz": 0.458}, "Ge2": {"Vzz_1e21_V_per_m2": 0.72, "asymmetry": 0.4, "isotope": "73Ge", "quadrupole_coupling_size_MHz": 3.43, "highest_NQR_line_MHz": 0.564}, "Ge3": {"Vzz_1e21_V_per_m2": 0.58, "asymmetry": 0.09, "isotope": "73Ge", "quadrupole_coupling_size_MHz": 2.76, "highest_NQR_line_MHz": 0.46}, "S1": {"Vzz_1e21_V_per_m2": 12.2, "asymmetry": 0.36, "isotope": "33S", "quadrupole_coupling_size_MHz": 20.5, "highest_NQR_line_MHz": 10.5}, "S2": {"Vzz_1e21_V_per_m2": 12.5, "asymmetry": 0.36, "isotope": "33S", "quadrupole_coupling_size_MHz": 21.0, "highest_NQR_line_MHz": 10.7}, "S3": {"Vzz_1e21_V_per_m2": 12.5, "asymmetry": 0.07, "isotope": "33S", "quadrupole_coupling_size_MHz": 21.0, "highest_NQR_line_MHz": 10.5}, "S4": {"Vzz_1e21_V_per_m2": 12.5, "asymmetry": 0.36, "isotope": "33S", "quadrupole_coupling_size_MHz": 21.0, "highest_NQR_line_MHz": 10.7}, "S5": {"Vzz_1e21_V_per_m2": 12.5, "asymmetry": 0.35, "isotope": "33S", "quadrupole_coupling_size_MHz": 21.0, "highest_NQR_line_MHz": 10.7}, "S6": {"Vzz_1e21_V_per_m2": 12.5, "asymmetry": 0.37, "isotope": "33S", "quadrupole_coupling_size_MHz": 21.0, "highest_NQR_line_MHz": 10.7}, "S7": {"Vzz_1e21_V_per_m2": 12.5, "asymmetry": 0.08, "isotope": "33S", "quadrupole_coupling_size_MHz": 21.0, "highest_NQR_line_MHz": 10.5}, "S8": {"Vzz_1e21_V_per_m2": 12.5, "asymmetry": 0.37, "isotope": "33S", "quadrupole_coupling_size_MHz": 20.9, "highest_NQR_line_MHz": 10.7}, "S9": {"Vzz_1e21_V_per_m2": 12.5, "asymmetry": 0.36, "isotope": "33S", "quadrupole_coupling_size_MHz": 21.1, "highest_NQR_line_MHz": 10.8}, "S10": {"Vzz_1e21_V_per_m2": 12.3, "asymmetry": 0.36, "isotope": "33S", "quadrupole_coupling_size_MHz": 20.6, "highest_NQR_line_MHz": 10.5}}}, "ground_state": {"method": "r²SCAN", "program": "dft", "energy_above_hull_meV_per_atom": 4, "magnetic_order": "antiferromagnetic"}, "notes_on_the_results": {"notes": ["By Löwdin's projections, Cu2's d orbitals hold 9.79 electrons, and dxy + dx²−y² − (dxz + dyz)/2 − dz² is −0.02, with z along the axis of Vzz; Cu3's d orbitals hold 9.80 electrons, and dxy + dx²−y² − (dxz + dyz)/2 − dz² is −0.02, with z along the axis of Vzz; Cu5's d orbitals hold 9.80 electrons, and dxy + dx²−y² − (dxz + dyz)/2 − dz² is −0.02, with z along the axis of Vzz. These counts move charge from anions to cations, so they compare only between sites with like neighbours, and to about 0.03 electron. A positive imbalance makes Vzz more positive, but uneven p orbitals, which aren't counted, often outweigh it.", "The remaining notes are on the crystal's structure and ground state.", "Without a U, the gap in r²SCAN of a compound with moments on an open d shell can be several times too narrow."]}, "run_times": {"this_property": ["r²SCAN single point with electric field gradients (80 atoms, 40 k-points, spin-polarised): 61 min on 16 vCPUs (AMD EPYC).", "r²SCAN single point (80 atoms, 40 k-points, spin-polarised): 70 min on 16 vCPUs (AMD EPYC).", "Together these used 35 vCPU-hours."]}}